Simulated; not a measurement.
{"formula": "CaPdAsO6", "space_group": "P312", "property": "orbital make-up of the electronic states", "method": {"name": "r²SCAN, with Löwdin's projections of the states", "program": "our DFT code", "known_error": "In our tests on 61 crystals, our DFT code and VASP agreed within 0.05 eV on a centre and 1 point on a share nine times in ten, but another choice of orbitals often changes a share by 10 to 60% of itself, and typically moves a centre by 0.1 eV, or by 0.3 for an early metal's d and 0.7 for a metal's p."}, "notes": ["Our DFT code projects the states on free atoms' orbitals, made orthogonal by Löwdin's method, and our own script averages over energy, so counts and shares are approximate.", "A shell's centre is the mean energy of the middle 80% of its filled states, over all its element's atoms, and its marks are the means around their 10% and 90% points. Its count includes its share of the bonds, so a formally empty shell has one too.", "What a shell has below the lowest energy that is counted, as in the 2s bands of N, O and F, is left out, so its count can be short.", "Energies are from the Fermi level, and states are counted down to −12 eV, or −17 for As 4s. A shell may have gaps between its marks, so its centre is a mean and needn't be a level. Weight in a distant band can pull a mark far out, and the centre too.", "Densities of states are of both spins, and are converged to about 5%, except beside narrow peaks and in dips. Those at the Fermi level are averaged over about 0.1 eV, so beside a steep edge they take in its tail.", "The rest of the states lies in shells that aren't named, such as most elements' outer s, or in no orbital, as between the atoms. Most metals' empty p shells aren't projected on, so their neighbours' counts and shares take in part of that weight.", "The empty d shell of Ca is projected on for the shares, and not for the counts.", "The d shell of Ca is wide enough to take in part of the neighbours' states, so its weight at the Fermi level can be too high.", "The remaining notes are on the crystal's structure and ground state.", "Without a U, r²SCAN can turn an insulating oxide or halide with moments into a metal.", "r²SCAN can give a metal moments that are too large, or that the real one lacks, and can choose the wrong order."], "caution": "The crystal's structure or ground state is in some doubt; see the notes after the results.", "values": {"filled_shells": {"Pd 4d": {"electrons_per_atom": 7.7, "centre_eV": -4.11, "lower_mark_eV": -6.4, "upper_mark_eV": -0.7}, "As 4s": {"electrons_per_atom": 0.6, "centre_eV": -9.14, "lower_mark_eV": -9.4, "upper_mark_eV": -6.3}, "As 4p": {"electrons_per_atom": 1.1, "centre_eV": -5.43, "lower_mark_eV": -6.7, "upper_mark_eV": -2.9}, "O 2p": {"electrons_per_atom": 4.9, "centre_eV": -2.8, "lower_mark_eV": -6.2, "upper_mark_eV": -0.7}}, "states_at_the_fermi_level_per_eV_per_atom": 0.5, "mean_states_per_eV_per_atom_in_ranges_from_the_fermi_level": {"−1.5 to 0 eV": 0.73, "−0.3 to 0 eV": 0.45, "0 to 0.3 eV": 0.37, "0 to 1.5 eV": 0.075}, "shares_at_the_fermi_level_percent": {"O 2p": 76, "Pd 4d": 21, "Ca 3d": 1, "the rest": 2}, "states_at_the_fermi_level_per_eV_per_atom_of_its_element": {"Ca 3d": 0.033, "Pd 4d": 0.94, "As 4s": 0.006, "As 4p": 0.018, "O 2p": 0.57}}, "structure": {"cell": {"a": 5.007, "c": 5.028}, "sites": [["Ca", "1a", 0, 0, 0], ["Pd", "1d", "1/3", "2/3", 0.5], ["As", "1f", "2/3", "1/3", 0.5], ["O", "6l", 0.3777, 0.0207, 0.7065]], "relaxed_in": "r²SCAN", "starting_structure": "a calculated one from the Alexandria database"}, "ground_state": {"method": "r²SCAN", "program": "our DFT code", "energy_above_hull_meV_per_atom": 93, "magnetic_order": "ferromagnetic"}, "notes_on_the_results": {"notes": ["Within 1.5 eV of the Fermi level the density of states, per eV and atom and averaged over about 0.1 eV, is highest (1.18) at −1.15 eV. It stays above half of that from −2.28 to −0.93 eV, which reaches beyond those 1.5 eV. Within 1.5 eV of the Fermi level it is lowest (0.000) at +1.25 eV.", "The remaining notes are on the crystal's structure and ground state.", "The Pd ions lie on a symmetry axis and, by a rough count from the net moment, may have their d level partly filled. Uniform strains that split it led to no clearly lower state, but no run started from a Jahn–Teller distortion that alternates from ion to ion. So r²SCAN could have missed a gap that needs such a distortion, or an order of the orbitals or charges."]}, "run_times": {"this_property": ["Our DFT code, r²SCAN single point with density of states, 2 runs (9 atoms, 448 k-points, 2,925-point k-mesh for the density of states, spin-polarised): 36 to 41 s each on 16 vCPUs (AMD EPYC).", "Of these, the runs added for the analysis of the shells (methods run: r²SCAN) used 11 vCPU-minutes.", "Of these, the runs added for the analysis of the Fermi level (methods run: r²SCAN) used 9.6 vCPU-minutes.", "A calculation may also rest on runs that weren't added for it."]}}